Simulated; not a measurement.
{"formula": "Co3TeO6", "space_group": "R3", "property": "magnetic ordering temperature, exchange couplings and magnons", "method": {"name": "r²SCAN+U (U = 2.3 eV on Co) fit to collinear orders' energies, with a classical Monte Carlo", "program": "The DFT code and UppASD 6.0.2", "known_error": "On oxides and fluorides with a U it was mostly too low, and came within a quarter of the measured ordering temperature for 7 of 9 in our first test but only 1 of 11 in a second, where it gave 0.1 to 2 times the measured one, and it was far too high for a ferromagnetic iodide."}, "notes": ["These values belong to the calculated collinear order, which may well not be the real one, and another order would have others.", "The couplings are from the energies of collinear orders, with the relaxed crystal held. 23 runs were made, in cells of up to 20 atoms. The k-meshes have 48 to 98 points.", "The Curie–Weiss temperature is much rougher than an ordering temperature, and can have the wrong sign where couplings compete.", "A coupling's neighbours are the number of such pairs that an atom of its first site has, on average.", "With the same couplings, quantum spins S would have mean-field and Curie–Weiss temperatures (S + 1)/S times as large as these classical ones.", "With a U the couplings and magnons may still be too strong. Classical spins order too low, which can hide that in the temperature.", "An element's sites are numbered as they come in the structure.", "The values leave out spin–orbit coupling.", "The remaining notes are on the crystal's structure and ground state.", "In our tests on oxides, the gap in r²SCAN with a U missed measured ones by 0.5 eV on average, and was about as often too wide as too narrow.", "r²SCAN+U can choose the wrong magnetic order, or give one to a crystal that really has none."], "caution": "Some of these results are doubtful; see the notes after them.", "structure": {"cell": {"a": 5.208, "c": 13.8}, "sites": [["Co", "3a", 0, 0, 0], ["Co", "3a", 0, 0, 0.2141], ["Co", "3a", 0, 0, 0.4925], ["Te", "3a", 0, 0, 0.7029], ["O", "9b", 0.033, 0.3347, 0.7736], ["O", "9b", 0.0468, 0.6756, 0.2802]], "relaxed_in": "r²SCAN+U (U = 2.3 eV on Co)", "starting_structure": "a calculated one from the Open Quantum Materials Database"}, "values": {"neel_temperature_K": null, "mean_field_temperature_K": null, "curie_weiss_temperature_K": -34, "model_keeps_the_order": null, "magnon_bandwidth_meV": null, "mean_spins_with_what_they_induce_μB": {"Co1": 3.0, "Co2": 3.0, "Co3": 3.0}, "chief_couplings": [{"pair": "Co1–Co2", "distance_Å": 2.95, "neighbours": 1, "spins": "parallel", "J_meV": 1.36}, {"pair": "Co1–Co2", "distance_Å": 3.43, "neighbours": 3, "spins": "opposed", "J_meV": -0.47}, {"pair": "Co1–Co2", "distance_Å": 6.24, "neighbours": 3, "spins": "opposed", "J_meV": -0.48}, {"pair": "Co2–Co3", "distance_Å": 3.1, "neighbours": 3, "spins": "parallel", "J_meV": 3.04}, {"pair": "Co2–Co3", "distance_Å": 6.06, "neighbours": 3, "spins": "parallel", "J_meV": -0.5}, {"pair": "Co2–Co3", "distance_Å": 6.14, "neighbours": 3, "spins": "opposed", "J_meV": -1.03}, {"pair": "Co1–Co3", "distance_Å": 3.72, "neighbours": 3, "spins": "parallel", "J_meV": -1.47}, {"pair": "Co1–Co3", "distance_Å": 3.85, "neighbours": 3, "spins": "opposed", "J_meV": -3.2}, {"pair": "Co2–Co2", "distance_Å": 5.21, "neighbours": 6, "spins": "parallel", "J_meV": -0.34}, {"pair": "Co2–Co2", "distance_Å": 5.5, "neighbours": 6, "spins": "opposed", "J_meV": -0.2}, {"pair": "Co3–Co3", "distance_Å": 5.5, "neighbours": 6, "spins": "opposed", "J_meV": -0.22}]}, "ground_state": {"method": "r²SCAN+U", "program": "dft", "energy_above_hull_meV_per_atom": 7, "magnetic_order": "antiferromagnetic", "kind_of_order_is_decided_in_this_method": false}, "notes_on_the_results": {"notes": ["They are fitted to E = −Σ J e·e over pairs of unit vectors, so a positive J favours parallel spins. There are 16 couplings, out to 6.2 Å, which take in those of longer bonds. Of the couplings, 5 are too small to tell from none, and taken as none. The fit has no separate term for one bond within that reach. The fit misses the energies by 0.14 meV per spin, where those energies span 13 meV per spin. So large a misfit could hide weak couplings that matter, so the results are rough.", "All of one atom's couplings add up to: Co1 +9.42, Co2 +14.1, Co3 +17.2 meV. In such a sum each counts as positive where it favours this order. In the model, parallel spins lie 11 meV per spin above this order, with the structure held.", "Cooled in UppASD, the model ends in a spiral or canted state, 0.20 meV per spin below this order. That gain is 2.8% of the cooled state's energy. In that state the Co1–Co3 pairs at 3.72 Å that are parallel in this order have a mean cosine of +0.02, and the Co2–Co3 pairs at 6.14 Å that are opposed in this order have a mean cosine of −0.72. The gain is under twice what the fit misses its own energies by, so it doesn't show which state is really lower.", "In a classical Monte Carlo (UppASD) the cooled state orders at 26 K, against 56 K in mean field. Since that state isn't the collinear order that was calculated, neither of its temperatures is given as a value.", "The remaining notes are on the crystal's structure and ground state.", "The crystal lies 7 meV per atom above another structure of this formula, a measured one (COD 2015468) in space group C2/c.", "The magnetic order is undecided, since the lowest states are too close to rank with confidence.", "The gap depends on the order: in r²SCAN+U and on the same k-points, another state, with a net moment of 3.0 μB per formula unit, has a gap that is 0.21 eV narrower."]}, "run_times": {"this_property": ["r²SCAN+U single point, 12 runs (spin-polarised): from 10 s (10 atoms, 98 k-points) to 26 s (20 atoms, 49 k-points) on 4 vCPUs (AMD EPYC), summing to 3.3 min.", "r²SCAN+U single point, 11 runs (20 atoms, spin-polarised): from 12 s (48 k-points) to 37 s (60 k-points) on 16 vCPUs (AMD EPYC), summing to 3.8 min.", "UppASD, classical Heisenberg Monte Carlo temperature scan with the model's ground state (6 spins and 62 couplings per cell, supercells of some thousands of spins): 30 s on 16 vCPUs (AMD EPYC).", "Together these used 83 vCPU-minutes."]}}